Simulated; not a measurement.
{"series": "Ions by the loss of allyl from In(allyl)ₙ, in the gas", "what_changes": "the number of allyl ligands, n", "about": "These values are gathered from the members' own records, and the series may have further members that aren't given here. A pair of members is compared in the methods that have both. The methods disagree on it if two put it in opposite orders, each by more than any stated margin, and it's otherwise too close to tell if one is within that margin. Signs are counted likewise. A percentage is null where the mean size is within the margin. Agreement between methods doesn't show that they're right.", "quantities": [{"quantity": "the threshold at 0 K of dissociative attachment, with the electron on what is lost, in eV", "methods_and_checks": ["A threshold is the least energy that an electron has to bring for the parts at rest, with no barrier or resonance calculated, and a negative one means that the step gives out energy. Single points in PySCF, in a triple-zeta basis with diffuse functions (quadruple zeta for CCSD(T)), on ωB97X-D3(BJ) structures, with a shared spin–orbit shift and, unless the value is vertical, zero-point energy. A member may never have been made. Each ion has the lowest form that any start reached. Other isomers weren't searched for, and may lie lower. Thresholds of attachment aren't checked against measurements."], "members": [{"member": "e⁻ + In(allyl) → In + allyl⁻", "note": "In(allyl) keeps 1 imaginary mode, of up to 70i cm⁻¹, which pushing the atoms that way didn't remove.", "ωB97M-V": 1.39, "PBE0-D3(BJ)": 1.45, "r²SCAN-D4": 1.47, "B2GP-PLYP-D3(BJ)": 1.51, "CCSD(T)": 1.44}, {"member": "e⁻ + In(allyl)2 → In(allyl) + allyl⁻", "note": "In(allyl) keeps 1 imaginary mode, of up to 70i cm⁻¹, which pushing the atoms that way didn't remove.", "ωB97M-V": -0.18, "PBE0-D3(BJ)": -0.1, "r²SCAN-D4": -0.13, "B2GP-PLYP-D3(BJ)": -0.2, "CCSD(T)": -0.16}, {"member": "e⁻ + In(allyl)3 → In(allyl)2 + allyl⁻", "ωB97M-V": 1.43, "PBE0-D3(BJ)": 1.33, "r²SCAN-D4": 1.18, "B2GP-PLYP-D3(BJ)": 1.44}], "agreement": {"margin": 0.05, "all methods": {"on_each_member's_sign": {"agree": 3, "disagree": 0}, "on_each_pair's_order": {"agree": 2, "disagree": 0, "too_close_to_tell": 1}}, "PBE0-D3(BJ) against ωB97M-V": {"on_each_member's_sign": {"agree": 3, "disagree": 0}, "on_each_pair's_order": {"agree": 2, "disagree": 0, "too_close_to_tell": 1}, "mean_difference": 0.0133, "mean_absolute_difference_as_percent_of_the_mean_size": 8.0, "mean_absolute_difference_in_changes_between_members_as_percent_of_their_mean_size": 11.2}, "r²SCAN-D4 against ωB97M-V": {"on_each_member's_sign": {"agree": 3, "disagree": 0}, "on_each_pair's_order": {"agree": 2, "disagree": 0, "too_close_to_tell": 1}, "mean_difference": -0.04, "mean_absolute_difference_as_percent_of_the_mean_size": 12.7, "mean_absolute_difference_in_changes_between_members_as_percent_of_their_mean_size": 20.5}, "B2GP-PLYP-D3(BJ) against ωB97M-V": {"on_each_member's_sign": {"agree": 3, "disagree": 0}, "on_each_pair's_order": {"agree": 2, "disagree": 0, "too_close_to_tell": 1}, "mean_difference": 0.0367, "mean_absolute_difference_as_percent_of_the_mean_size": 5.0, "mean_absolute_difference_in_changes_between_members_as_percent_of_their_mean_size": 8.7}, "CCSD(T) against ωB97M-V": {"on_each_member's_sign": {"agree": 2, "disagree": 0}, "on_each_pair's_order": {"agree": 1, "disagree": 0}, "mean_difference": 0.035, "mean_absolute_difference_as_percent_of_the_mean_size": 4.5, "mean_absolute_difference_in_changes_between_members_as_percent_of_their_mean_size": 1.9}}}, {"quantity": "the threshold at 0 K of dissociative ionisation, in eV", "methods_and_checks": ["A threshold is the least energy that an electron has to bring for the parts at rest, with no barrier or resonance calculated, and a negative one means that the step gives out energy. Single points in PySCF, in a triple-zeta basis with diffuse functions (quadruple zeta for CCSD(T)), on ωB97X-D3(BJ) structures, with a shared spin–orbit shift and, unless the value is vertical, zero-point energy. A member may never have been made. Each ion has the lowest form that any start reached. Other isomers weren't searched for, and may lie lower. The check that follows covers only the members that are marked as within it. On 16 measured thresholds of dissociative ionisation (of halomethanes, three hydrides and three carbonyls), ωB97M-V is off by a mean of 0.25 eV (2.1%), which passes the limit of 3% that was set beforehand, as do its trends."], "members": [{"member": "e⁻ + In(allyl) → In⁺ + allyl + 2 e⁻", "note": "In(allyl) keeps 1 imaginary mode, of up to 70i cm⁻¹, which pushing the atoms that way didn't remove.", "ωB97M-V": 7.64, "PBE0-D3(BJ)": 7.67, "r²SCAN-D4": 7.72, "B2GP-PLYP-D3(BJ)": 7.71, "CCSD(T)": 7.67}, {"member": "e⁻ + In(allyl)2 → In(allyl)⁺ + allyl + 2 e⁻", "ωB97M-V": 7.2, "PBE0-D3(BJ)": 7.13, "r²SCAN-D4": 7.09, "B2GP-PLYP-D3(BJ)": 7.12, "CCSD(T)": 7.25}, {"member": "e⁻ + In(allyl)3 → In(allyl)2⁺ + allyl + 2 e⁻", "ωB97M-V": 7.89, "PBE0-D3(BJ)": 7.76, "r²SCAN-D4": 7.66, "B2GP-PLYP-D3(BJ)": 7.87}], "agreement": {"margin": 0.05, "all methods": {"on_each_member's_sign": {"agree": 3, "disagree": 0}, "on_each_pair's_order": {"agree": 2, "disagree": 1}}, "PBE0-D3(BJ) against ωB97M-V": {"on_each_member's_sign": {"agree": 3, "disagree": 0}, "on_each_pair's_order": {"agree": 3, "disagree": 0}, "mean_difference": -0.0567, "mean_absolute_difference_as_percent_of_the_mean_size": 1.0, "mean_absolute_difference_in_changes_between_members_as_percent_of_their_mean_size": 23.2}, "r²SCAN-D4 against ωB97M-V": {"on_each_member's_sign": {"agree": 3, "disagree": 0}, "on_each_pair's_order": {"agree": 2, "disagree": 1}, "mean_difference": -0.0867, "mean_absolute_difference_as_percent_of_the_mean_size": 1.8, "mean_absolute_difference_in_changes_between_members_as_percent_of_their_mean_size": 44.9}, "B2GP-PLYP-D3(BJ) against ωB97M-V": {"on_each_member's_sign": {"agree": 3, "disagree": 0}, "on_each_pair's_order": {"agree": 3, "disagree": 0}, "mean_difference": -0.01, "mean_absolute_difference_as_percent_of_the_mean_size": 0.7, "mean_absolute_difference_in_changes_between_members_as_percent_of_their_mean_size": 21.7}, "CCSD(T) against ωB97M-V": {"on_each_member's_sign": {"agree": 2, "disagree": 0}, "on_each_pair's_order": {"agree": 1, "disagree": 0}, "mean_difference": 0.04, "mean_absolute_difference_as_percent_of_the_mean_size": 0.5, "mean_absolute_difference_in_changes_between_members_as_percent_of_their_mean_size": 4.5}}}, {"quantity": "the threshold at 0 K of dissociative attachment, with the electron on what remains, in eV", "methods_and_checks": ["A threshold is the least energy that an electron has to bring for the parts at rest, with no barrier or resonance calculated, and a negative one means that the step gives out energy. Single points in PySCF, in a triple-zeta basis with diffuse functions (quadruple zeta for CCSD(T)), on ωB97X-D3(BJ) structures, with a shared spin–orbit shift and, unless the value is vertical, zero-point energy. A member may never have been made. Each ion has the lowest form that any start reached. Other isomers weren't searched for, and may lie lower. Thresholds of attachment aren't checked against measurements."], "members": [{"member": "e⁻ + In(allyl) → In⁻ + allyl", "note": "In(allyl) keeps 1 imaginary mode, of up to 70i cm⁻¹, which pushing the atoms that way didn't remove. One determinant may give only part of the spin–orbit lowering of the free In⁻, so thresholds that produce it may be too high.", "ωB97M-V": 1.64, "PBE0-D3(BJ)": 1.47, "r²SCAN-D4": 1.36, "B2GP-PLYP-D3(BJ)": 1.75, "CCSD(T)": 1.61}, {"member": "e⁻ + In(allyl)2 → In(allyl)⁻ + allyl", "ωB97M-V": 0.15, "PBE0-D3(BJ)": 0.04, "r²SCAN-D4": -0.1, "B2GP-PLYP-D3(BJ)": 0.09, "CCSD(T)": 0.13}, {"member": "e⁻ + In(allyl)3 → In(allyl)2⁻ + allyl", "ωB97M-V": 0.06, "PBE0-D3(BJ)": -0.05, "r²SCAN-D4": -0.3, "B2GP-PLYP-D3(BJ)": 0.02}], "agreement": {"margin": 0.05, "all methods": {"on_each_member's_sign": {"agree": 1, "disagree": 2}, "on_each_pair's_order": {"agree": 3, "disagree": 0}}, "PBE0-D3(BJ) against ωB97M-V": {"on_each_member's_sign": {"agree": 1, "disagree": 0, "too_close_to_tell": 2}, "on_each_pair's_order": {"agree": 3, "disagree": 0}, "mean_difference": -0.13, "mean_absolute_difference_as_percent_of_the_mean_size": 21.1, "mean_absolute_difference_in_changes_between_members_as_percent_of_their_mean_size": 3.8}, "r²SCAN-D4 against ωB97M-V": {"on_each_member's_sign": {"agree": 1, "disagree": 2}, "on_each_pair's_order": {"agree": 3, "disagree": 0}, "mean_difference": -0.297, "mean_absolute_difference_as_percent_of_the_mean_size": 48.1, "mean_absolute_difference_in_changes_between_members_as_percent_of_their_mean_size": 7.0}, "B2GP-PLYP-D3(BJ) against ωB97M-V": {"on_each_member's_sign": {"agree": 2, "disagree": 0, "too_close_to_tell": 1}, "on_each_pair's_order": {"agree": 3, "disagree": 0}, "mean_difference": 0.00333, "mean_absolute_difference_as_percent_of_the_mean_size": 11.4, "mean_absolute_difference_in_changes_between_members_as_percent_of_their_mean_size": 10.8}, "CCSD(T) against ωB97M-V": {"on_each_member's_sign": {"agree": 2, "disagree": 0}, "on_each_pair's_order": {"agree": 1, "disagree": 0}, "mean_difference": -0.025, "mean_absolute_difference_as_percent_of_the_mean_size": 2.8, "mean_absolute_difference_in_changes_between_members_as_percent_of_their_mean_size": 0.7}}}]}